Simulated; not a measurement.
{"material": "amorphous Ba₀.₆Si₀.₄O₁.₄ on GaAs", "family": "amorphous insulators on silicon, germanium and other cubic channels", "design": {"channel": "GaAs", "host": "Ba", "guest": "Si", "share": 0.4, "nitrogen": 0}, "what": "one periodic stack of amorphous Ba₀.₆Si₀.₄O₁.₄ and GaAs(001), with two interfaces", "formula": "Ba32Ga48As40O86Si21", "method": "A stack is periodic, with two abrupt interfaces on GaAs(001), and has no native oxide, interlayer, hydrogen or fixed charge. Both of the channel's faces end in Ga. The insulator has just enough extra anions to take the electrons of the faces' cut bonds. The insulator was melted and quenched between the faces by the learned potential PET-MAD, with every mass set to 25 u, under restraints that keep the channel whole, its back bonds free of anions, the anions apart and the film unpolarised. Then r²SCAN relaxed it for up to about eight steps at one k-point, with the channel's inner planes held, and lined up the two sides by the potentials at their atoms. The insulator's edges are medians over 6 cells of the glass alone, which PET-MAD quenched and r²SCAN relaxed. They are from PBE0 with 1/ε∞ of exact exchange, in one snapshot of PET-MAD's zero-point and 300 K vibrations. The channel's edges are HSE06's at r²SCAN's lattice, with the valence edge raised as spin–orbit coupling raises r²SCAN's. The code is our DFT code, but for the channel's lattice and spin–orbit shift and the glass's ε∞, which are VASP's.", "check_against_measurements": {"summary": "This method failed its check, against internal photoemission from one group on 12 channels and photoemission from seven groups on silicon. Between channels, a change in the insulator's conduction edge over the channel's valence edge was 0.68 eV off (root mean square), where 0.5 was allowed and predicting no change gives 0.70. A change of insulator was 0.69 eV off for electrons, against 0.64, and 0.87 for holes, against 0.92. Without silica, both were about twice as far off as predicting no change. Against internal photoemission, the conduction edges of insulators other than silica lay 0.5 eV too low on silicon, on average, and 0.5 eV too high on germanium. Barriers for holes were 0.7 eV too high on average, and Al₂O₃'s and HfO₂'s on silicon 0.9 to 2.3 eV too high. Nine of the alloy channels weren't compared, SiGe among them. The channel's gap, which the barrier for electrons subtracts, is unchecked, as are the density, the permittivity and the bonds.", "properties": {}}, "caveats": ["The potential feels no long-range field, and it sets where the ions near the interface end up, and so the interface's dipole. Melting eight pairs again in r²SCAN moved their mean barriers by up to 0.7 eV, and the standard errors leave that out.", "A stack has a gap if r²SCAN gives it over 0.3 eV at its one k-point. The others are averaged in, and the mean is unsound if they are the majority.", "By our own rule, a cell is partly crystallised if its cations' strongest Bragg peak is over half a perfect crystal's. Glassy ones have 0.15 to 0.4 of it, and some lie between.", "The hybrid's gaps of these glasses can miss those of real films by about 2 eV either way. Silica's is 9.9 eV against a measured 8.9 (Afanas'ev and Stesmans, 2000)."], "this_stack": {"electron_barrier_ev": 1.947, "hole_barrier_ev": 3.098, "r2scan_gap_at_one_k_point_ev": 1.615}, "mean_of_all_stacks": {"electron_barrier_ev": 2.53, "hole_barrier_ev": 2.516, "percent_with_a_gap": 90.0}, "partly_crystallised": false, "strongest_bragg_peak_of_the_cations": 0.175, "mean_atom_of_the_channel_faces": {"bonds_to_insulator_anions": 1.938, "bonds_to_insulator_cations": 0.0, "bonds_along_the_face": 0.0, "share_with_under_four_bonds": 0.062}, "largest_force_left_ev_angstrom": 0.147, "quench_ps": 13.8, "structure_from_learned_potential": {"lattice_angstrom": [[11.336, 0.0, 0.0], [0.0, 11.336, 0.0], [0.0, 0.0, 36.598]], "sites_fractional": [["Ga", 0.0107, 0.022, 0.3871], ["Ga", 0.2127, 0.2223, 0.3737], ["Ga", 0.0093, 0.5369, 0.3873], ["Ga", 0.2381, 0.7153, 0.3976], ["Ga", 0.5339, 0.0265, 0.3886], ["Ga", 0.7491, 0.2418, 0.3896], ["Ga", 0.511, 0.5245, 0.3898], ["Ga", 0.7319, 0.7395, 0.3916], ["As", 0.1161, 0.3884, 0.3484], ["As", 0.3828, 0.1265, 0.3486], ["As", 0.1305, 0.871, 0.3541], ["As", 0.372, 0.629, 0.3508], ["As", 0.6326, 0.3849, 0.3519], ["As", 0.8753, 0.1289, 0.3482], ["As", 0.6277, 0.8783, 0.3501], ["As", 0.8731, 0.6409, 0.3486], ["Ga", 0.9986, 0.2526, 0.3091], ["Ga", 0.2503, 0.9957, 0.3115], ["Ga", 0.005, 0.7593, 0.311], ["Ga", 0.2543, 0.5034, 0.31], ["Ga", 0.5074, 0.2595, 0.3112], ["Ga", 0.7514, 0.9997, 0.31], ["Ga", 0.4986, 0.753, 0.3112], ["Ga", 0.7533, 0.5036, 0.3109], ["As", 0.125, 0.125, 0.271], ["As", 0.375, 0.375, 0.271], ["As", 0.125, 0.625, 0.271], ["As", 0.375, 0.875, 0.271], ["As", 0.625, 0.125, 0.271], ["As", 0.875, 0.375, 0.271], ["As", 0.625, 0.625, 0.271], ["As", 0.875, 0.875, 0.271], ["Ga", 0.0, 0.0, 0.2323], ["Ga", 0.25, 0.25, 0.2323], ["Ga", 0.0, 0.5, 0.2323], ["Ga", 0.25, 0.75, 0.2323], ["Ga", 0.5, 0.0, 0.2323], ["Ga", 0.75, 0.25, 0.2323], ["Ga", 0.5, 0.5, 0.2323], ["Ga", 0.75, 0.75, 0.2323], ["As", 0.125, 0.375, 0.1936], ["As", 0.375, 0.125, 0.1936], ["As", 0.125, 0.875, 0.1936], ["As", 0.375, 0.625, 0.1936], ["As", 0.625, 0.375, 0.1936], ["As", 0.875, 0.125, 0.1936], ["As", 0.625, 0.875, 0.1936], ["As", 0.875, 0.625, 0.1936], ["Ga", 0.0, 0.25, 0.1549], ["Ga", 0.25, 0.0, 0.1549], ["Ga", 0.0, 0.75, 0.1549], ["Ga", 0.25, 0.5, 0.1549], ["Ga", 0.5, 0.25, 0.1549], ["Ga", 0.75, 0.0, 0.1549], ["Ga", 0.5, 0.75, 0.1549], ["Ga", 0.75, 0.5, 0.1549], ["As", 0.125, 0.125, 0.1162], ["As", 0.375, 0.375, 0.1162], ["As", 0.125, 0.625, 0.1162], ["As", 0.375, 0.875, 0.1162], ["As", 0.625, 0.125, 0.1162], ["As", 0.875, 0.375, 0.1162], ["As", 0.625, 0.625, 0.1162], ["As", 0.875, 0.875, 0.1162], ["Ga", 0.0071, 0.0008, 0.0778], ["Ga", 0.2464, 0.2509, 0.0777], ["Ga", 0.9994, 0.5009, 0.0758], ["Ga", 0.2458, 0.7508, 0.0762], ["Ga", 0.5042, 0.996, 0.0808], ["Ga", 0.744, 0.2585, 0.0774], ["Ga", 0.5012, 0.499, 0.0751], ["Ga", 0.7503, 0.7446, 0.0782], ["As", 0.111, 0.3612, 0.0384], ["As", 0.3909, 0.1281, 0.0446], ["As", 0.1291, 0.8848, 0.035], ["As", 0.3649, 0.6193, 0.0372], ["As", 0.6292, 0.3805, 0.0325], ["As", 0.8748, 0.1295, 0.0438], ["As", 0.6176, 0.8656, 0.0429], ["As", 0.8731, 0.6319, 0.036], ["Ga", 0.9445, 0.2686, 0.999], ["Ga", 0.2842, 0.0093, 0.0027], ["Ga", 0.9646, 0.7879, 0.9995], ["Ga", 0.2426, 0.4775, 0.002], ["Ga", 0.5385, 0.2073, 0.002], ["Ga", 0.7569, 0.9906, 0.012], ["Ga", 0.4739, 0.7685, 0.0033], ["Ga", 0.7694, 0.4999, 0.9924], ["O", 0.3655, 0.731, 0.7241], ["O", 0.1599, 0.5916, 0.648], ["Ba", 0.8963, 0.714, 0.8847], ["O", 0.8586, 0.5264, 0.8448], ["Si", 0.6192, 0.3953, 0.7928], ["Ba", 0.4832, 0.7873, 0.5718], ["O", 0.5492, 0.512, 0.5808], ["O", 0.1, 0.6077, 0.9023], ["O", 0.9546, 0.9844, 0.4331], ["O", 0.7788, 0.0034, 0.4812], ["Ba", 0.5107, 0.7798, 0.4641], ["Ba", 0.9219, 0.2915, 0.8189], ["Ba", 0.8717, 0.3037, 0.6505], ["O", 0.9464, 0.8654, 0.6705], ["O", 0.7216, 0.5626, 0.9473], ["Ba", 0.0879, 0.3871, 0.9234], ["O", 0.4986, 0.9338, 0.6505], ["Si", 0.5579, 0.8036, 0.8751], ["Si", 0.8272, 0.4003, 0.7428], ["Ba", 0.7663, 0.5836, 0.5741], ["O", 0.5054, 0.9308, 0.5202], ["Ba", 0.3842, 0.5477, 0.8443], ["O", 0.3126, 0.0426, 0.7319], ["Ba", 0.1946, 0.6274, 0.5771], ["Ba", 0.6223, 0.0755, 0.8122], ["Ba", 0.9935, 0.6398, 0.6904], ["O", 0.1442, 0.5609, 0.9715], ["Si", 0.9401, 0.0395, 0.8565], ["O", 0.6648, 0.3033, 0.8236], ["O", 0.1278, 0.128, 0.4031], ["O", 0.0679, 0.3919, 0.6738], ["O", 0.1038, 0.2281, 0.5603], ["Si", 0.3385, 0.8467, 0.9323], ["Ba", 0.6532, 0.4772, 0.465], ["O", 0.9408, 0.8369, 0.4872], ["O", 0.4785, 0.9782, 0.4322], ["O", 0.3021, 0.9743, 0.6129], ["O", 0.8159, 0.715, 0.8009], ["Ba", 0.298, 0.3836, 0.4749], ["O", 0.2561, 0.9451, 0.9156], ["O", 0.1311, 0.9706, 0.5093], ["O", 0.3847, 0.0737, 0.803], ["O", 0.7801, 0.814, 0.4347], ["Ba", 0.1207, 0.1987, 0.7142], ["O", 0.9038, 0.3085, 0.8904], ["O", 0.0483, 0.3413, 0.4564], ["Si", 0.6959, 0.5252, 0.6805], ["Si", 0.8076, 0.5755, 0.8067], ["Ba", 0.0336, 0.607, 0.4834], ["O", 0.8621, 0.9052, 0.9832], ["Si", 0.3173, 0.2325, 0.9517], ["Si", 0.3766, 0.9879, 0.7678], ["O", 0.6568, 0.7336, 0.9019], ["Si", 0.0756, 0.3635, 0.5729], ["Si", 0.0226, 0.8853, 0.5227], ["Ba", 0.4571, 0.3409, 0.6186], ["O", 0.503, 0.0841, 0.5911], ["Ba", 0.2544, 0.9918, 0.445], ["O", 0.6125, 0.9286, 0.8638], ["Si", 0.8563, 0.9122, 0.4572], ["O", 0.2932, 0.3595, 0.9713], ["O", 0.6454, 0.0895, 0.992], ["O", 0.5997, 0.6178, 0.5193], ["O", 0.9916, 0.1018, 0.6618], ["Ba", 0.2667, 0.8816, 0.6828], ["O", 0.3045, 0.865, 0.7804], ["O", 0.9859, 0.9056, 0.8611], ["O", 0.8623, 0.4276, 0.4901], ["O", 0.0658, 0.7643, 0.5417], ["O", 0.7815, 0.027, 0.6878], ["Si", 0.8593, 0.205, 0.9171], ["O", 0.4813, 0.4105, 0.7872], ["O", 0.9071, 0.5016, 0.4249], ["O", 0.5168, 0.9565, 0.7579], ["O", 0.406, 0.1448, 0.6545], ["O", 0.1014, 0.4627, 0.5417], ["O", 0.3811, 0.8897, 0.9753], ["O", 0.7696, 0.5897, 0.6481], ["O", 0.9204, 0.2962, 0.743], ["O", 0.6163, 0.4118, 0.6695], ["Ba", 0.2644, 0.0802, 0.8598], ["O", 0.667, 0.531, 0.8042], ["O", 0.3762, 0.5992, 0.5398], ["Ba", 0.0791, 0.0409, 0.6001], ["O", 0.1207, 0.6157, 0.4139], ["O", 0.723, 0.2219, 0.926], ["O", 0.3019, 0.772, 0.4385], ["O", 0.9904, 0.01, 0.7271], ["O", 0.1378, 0.7432, 0.7444], ["O", 0.3114, 0.6292, 0.7854], ["O", 0.5206, 0.5472, 0.9086], ["Ba", 0.6905, 0.4095, 0.8874], ["Si", 0.5018, 0.5276, 0.5385], ["Si", 0.139, 0.6632, 0.9407], ["O", 0.9421, 0.9695, 0.5491], ["O", 0.872, 0.4992, 0.7732], ["Si", 0.6028, 0.633, 0.9321], ["O", 0.8155, 0.4682, 0.7039], ["O", 0.51, 0.7263, 0.8421], ["O", 0.8727, 0.0727, 0.8969], ["Si", 0.1764, 0.4476, 0.6502], ["O", 0.2769, 0.2436, 0.9097], ["O", 0.1772, 0.3968, 0.607], ["Ba", 0.7098, 0.9798, 0.5515], ["O", 0.0507, 0.1304, 0.8532], ["O", 0.8526, 0.0625, 0.8225], ["O", 0.2335, 0.1267, 0.9711], ["O", 0.6209, 0.6358, 0.4105], ["Si", 0.914, 0.384, 0.4508], ["O", 0.8887, 0.4026, 0.9786], ["O", 0.454, 0.8344, 0.9064], ["Ba", 0.7066, 0.8185, 0.6551], ["Ba", 0.3341, 0.0716, 0.5389], ["Ba", 0.5638, 0.0958, 0.7016], ["Ba", 0.9847, 0.8739, 0.7812], ["Si", 0.2737, 0.7364, 0.7589], ["O", 0.3027, 0.4127, 0.6681], ["O", 0.5494, 0.7045, 0.9657], ["O", 0.4553, 0.4531, 0.4301], ["Si", 0.429, 0.036, 0.6261], ["O", 0.9529, 0.194, 0.9522], ["O", 0.8178, 0.2867, 0.4343], ["O", 0.4948, 0.404, 0.5162], ["O", 0.6329, 0.1438, 0.4056], ["O", 0.6295, 0.6179, 0.7074], ["Ba", 0.4231, 0.5029, 0.72], ["O", 0.2707, 0.7228, 0.9387], ["O", 0.9459, 0.3765, 0.5915], ["Si", 0.9238, 0.9987, 0.6873], ["O", 0.4572, 0.198, 0.9574], ["O", 0.0361, 0.7586, 0.9534], ["O", 0.6941, 0.7951, 0.5878], ["Ba", 0.5701, 0.1343, 0.4716], ["Ba", 0.6058, 0.0338, 0.9279], ["Ba", 0.5674, 0.7358, 0.7713], ["O", 0.6927, 0.3589, 0.755], ["Ba", 0.0518, 0.9921, 0.9394], ["Ba", 0.9894, 0.1605, 0.4951], ["O", 0.3446, 0.1731, 0.4805]]}, "structure_after_r2scan": {"lattice_angstrom": [[11.336, 0.0, 0.0], [0.0, 11.336, 0.0], [0.0, 0.0, 36.598]], "sites_fractional": [["Ga", 0.0095, 0.0159, 0.3856], ["Ga", 0.2147, 0.2182, 0.3736], ["Ga", 0.0035, 0.5229, 0.3837], ["Ga", 0.2286, 0.7089, 0.3958], ["Ga", 0.5228, 0.012, 0.3863], ["Ga", 0.7386, 0.2298, 0.3877], ["Ga", 0.5085, 0.5203, 0.3896], ["Ga", 0.7273, 0.7334, 0.3911], ["As", 0.1166, 0.3809, 0.3469], ["As", 0.3809, 0.1225, 0.3471], ["As", 0.1267, 0.8653, 0.3529], ["As", 0.3702, 0.6258, 0.3505], ["As", 0.6286, 0.3802, 0.3514], ["As", 0.873, 0.124, 0.3476], ["As", 0.6263, 0.871, 0.3487], ["As", 0.868, 0.6357, 0.3478], ["Ga", 0.9962, 0.2485, 0.3088], ["Ga", 0.2468, 0.9927, 0.3113], ["Ga", 0.0009, 0.7542, 0.3105], ["Ga", 0.2531, 0.5012, 0.3099], ["Ga", 0.5051, 0.2567, 0.3108], ["Ga", 0.7489, 0.9963, 0.3098], ["Ga", 0.4964, 0.7492, 0.3108], ["Ga", 0.7499, 0.4999, 0.3107], ["As", 0.125, 0.125, 0.271], ["As", 0.375, 0.375, 0.271], ["As", 0.125, 0.625, 0.271], ["As", 0.375, 0.875, 0.271], ["As", 0.625, 0.125, 0.271], ["As", 0.875, 0.375, 0.271], ["As", 0.625, 0.625, 0.271], ["As", 0.875, 0.875, 0.271], ["Ga", 0.0, 0.0, 0.2323], ["Ga", 0.25, 0.25, 0.2323], ["Ga", 0.0, 0.5, 0.2323], ["Ga", 0.25, 0.75, 0.2323], ["Ga", 0.5, 0.0, 0.2323], ["Ga", 0.75, 0.25, 0.2323], ["Ga", 0.5, 0.5, 0.2323], ["Ga", 0.75, 0.75, 0.2323], ["As", 0.125, 0.375, 0.1936], ["As", 0.375, 0.125, 0.1936], ["As", 0.125, 0.875, 0.1936], ["As", 0.375, 0.625, 0.1936], ["As", 0.625, 0.375, 0.1936], ["As", 0.875, 0.125, 0.1936], ["As", 0.625, 0.875, 0.1936], ["As", 0.875, 0.625, 0.1936], ["Ga", 0.0, 0.25, 0.1549], ["Ga", 0.25, 0.0, 0.1549], ["Ga", 0.0, 0.75, 0.1549], ["Ga", 0.25, 0.5, 0.1549], ["Ga", 0.5, 0.25, 0.1549], ["Ga", 0.75, 0.0, 0.1549], ["Ga", 0.5, 0.75, 0.1549], ["Ga", 0.75, 0.5, 0.1549], ["As", 0.125, 0.125, 0.1162], ["As", 0.375, 0.375, 0.1162], ["As", 0.125, 0.625, 0.1162], ["As", 0.375, 0.875, 0.1162], ["As", 0.625, 0.125, 0.1162], ["As", 0.875, 0.375, 0.1162], ["As", 0.625, 0.625, 0.1162], ["As", 0.875, 0.875, 0.1162], ["Ga", 0.0101, 0.9989, 0.0775], ["Ga", 0.2466, 0.2498, 0.0771], ["Ga", 0.0014, 0.4979, 0.0757], ["Ga", 0.2477, 0.7484, 0.076], ["Ga", 0.5064, 0.9936, 0.0805], ["Ga", 0.7448, 0.2589, 0.0772], ["Ga", 0.5009, 0.4994, 0.0752], ["Ga", 0.7507, 0.744, 0.0775], ["As", 0.1075, 0.3557, 0.0367], ["As", 0.395, 0.128, 0.044], ["As", 0.1318, 0.8817, 0.0342], ["As", 0.3639, 0.6155, 0.036], ["As", 0.6305, 0.3836, 0.0322], ["As", 0.879, 0.1305, 0.0434], ["As", 0.6181, 0.8644, 0.0406], ["As", 0.8748, 0.6289, 0.0354], ["Ga", 0.937, 0.2656, 0.9952], ["Ga", 0.2925, 0.0036, 0.0027], ["Ga", 0.9628, 0.7852, 0.9991], ["Ga", 0.2406, 0.4721, 0.0007], ["Ga", 0.5426, 0.21, 0.002], ["Ga", 0.7593, 0.9935, 0.0115], ["Ga", 0.476, 0.7605, 0.0015], ["Ga", 0.7704, 0.5021, 0.991], ["O", 0.3888, 0.7407, 0.7169], ["O", 0.1824, 0.5938, 0.638], ["Ba", 0.9066, 0.7268, 0.8818], ["O", 0.8603, 0.5428, 0.8418], ["Si", 0.6383, 0.3989, 0.787], ["Ba", 0.4806, 0.7852, 0.5776], ["O", 0.5364, 0.5416, 0.5801], ["O", 0.0953, 0.6063, 0.9016], ["O", 0.9605, 0.9779, 0.4323], ["O", 0.7831, 0.9974, 0.4796], ["Ba", 0.4905, 0.7551, 0.4673], ["Ba", 0.9345, 0.2894, 0.8137], ["Ba", 0.895, 0.3139, 0.6454], ["O", 0.9837, 0.8775, 0.6612], ["O", 0.7272, 0.5681, 0.9455], ["Ba", 0.0978, 0.3829, 0.9203], ["O", 0.5237, 0.9459, 0.6479], ["Si", 0.5582, 0.8079, 0.8736], ["Si", 0.8517, 0.4064, 0.739], ["Ba", 0.7791, 0.6005, 0.5703], ["O", 0.5051, 0.9204, 0.5204], ["Ba", 0.4176, 0.5452, 0.8369], ["O", 0.3417, 0.0607, 0.73], ["Ba", 0.2069, 0.6143, 0.567], ["Ba", 0.6341, 0.0867, 0.8156], ["Ba", 0.0205, 0.6435, 0.6824], ["O", 0.139, 0.5531, 0.9703], ["Si", 0.9665, 0.0338, 0.8478], ["O", 0.6802, 0.3174, 0.8209], ["O", 0.1336, 0.1133, 0.3996], ["O", 0.0899, 0.4026, 0.668], ["O", 0.1219, 0.2081, 0.5593], ["Si", 0.3355, 0.8373, 0.9313], ["Ba", 0.6552, 0.4559, 0.4635], ["O", 0.942, 0.8275, 0.4852], ["O", 0.4685, 0.9552, 0.4292], ["O", 0.3213, 0.9682, 0.6118], ["O", 0.8261, 0.7203, 0.7917], ["Ba", 0.3003, 0.3718, 0.4759], ["O", 0.2486, 0.9332, 0.9154], ["O", 0.1331, 0.9435, 0.514], ["O", 0.3993, 0.0766, 0.8027], ["O", 0.7863, 0.8095, 0.432], ["Ba", 0.1472, 0.2114, 0.7091], ["O", 0.9207, 0.2964, 0.8848], ["O", 0.0434, 0.3081, 0.4505], ["Si", 0.7225, 0.5311, 0.6751], ["Si", 0.8185, 0.5831, 0.8017], ["Ba", 0.0247, 0.5962, 0.4775], ["O", 0.8625, 0.9042, 0.9826], ["Si", 0.3207, 0.2274, 0.9506], ["Si", 0.3997, 0.9991, 0.7659], ["O", 0.6588, 0.7439, 0.9012], ["Si", 0.1009, 0.3483, 0.5682], ["Si", 0.0152, 0.8651, 0.5235], ["Ba", 0.4728, 0.3425, 0.6124], ["O", 0.51, 0.097, 0.5892], ["Ba", 0.2449, 0.9774, 0.4459], ["O", 0.6036, 0.939, 0.8653], ["Si", 0.8598, 0.9057, 0.4557], ["O", 0.2898, 0.3566, 0.9679], ["O", 0.6594, 0.1037, 0.9903], ["O", 0.6227, 0.6003, 0.5159], ["O", 0.0085, 0.114, 0.657], ["Ba", 0.2729, 0.9038, 0.6834], ["O", 0.3294, 0.8709, 0.7736], ["O", 0.0107, 0.8986, 0.8476], ["O", 0.87, 0.4092, 0.4872], ["O", 0.04, 0.7362, 0.5413], ["O", 0.8092, 0.0191, 0.6859], ["Si", 0.8754, 0.1868, 0.9094], ["O", 0.5015, 0.4055, 0.7781], ["O", 0.9063, 0.4795, 0.4215], ["O", 0.5412, 0.9722, 0.7568], ["O", 0.4118, 0.1479, 0.6531], ["O", 0.1357, 0.4338, 0.5336], ["O", 0.3855, 0.8848, 0.973], ["O", 0.8009, 0.595, 0.6435], ["O", 0.9485, 0.3054, 0.7375], ["O", 0.6467, 0.4169, 0.6623], ["Ba", 0.2732, 0.0608, 0.8583], ["O", 0.6787, 0.5384, 0.7956], ["O", 0.3942, 0.6231, 0.5282], ["Ba", 0.0839, 0.0121, 0.5991], ["O", 0.1123, 0.6054, 0.4098], ["O", 0.7347, 0.187, 0.911], ["O", 0.282, 0.7579, 0.4391], ["O", 0.03, 0.0102, 0.72], ["O", 0.1637, 0.7456, 0.7383], ["O", 0.3427, 0.634, 0.7781], ["O", 0.5387, 0.5469, 0.9021], ["Ba", 0.7138, 0.4057, 0.888], ["Si", 0.5085, 0.5367, 0.536], ["Si", 0.1351, 0.6584, 0.9405], ["O", 0.9356, 0.9524, 0.549], ["O", 0.8914, 0.5005, 0.7713], ["Si", 0.6087, 0.6344, 0.9288], ["O", 0.8379, 0.4779, 0.7008], ["O", 0.5274, 0.7333, 0.8381], ["O", 0.9218, 0.0601, 0.8911], ["Si", 0.1996, 0.4511, 0.6436], ["O", 0.2805, 0.2294, 0.9083], ["O", 0.2012, 0.3907, 0.6014], ["Ba", 0.7051, 0.9794, 0.5498], ["O", 0.0727, 0.1258, 0.8385], ["O", 0.862, 0.0619, 0.8189], ["O", 0.2414, 0.121, 0.9709], ["O", 0.619, 0.6293, 0.4104], ["Si", 0.9125, 0.3612, 0.4473], ["O", 0.8763, 0.3954, 0.9737], ["O", 0.4446, 0.8236, 0.9026], ["Ba", 0.7229, 0.823, 0.6542], ["Ba", 0.3344, 0.0674, 0.5395], ["Ba", 0.5792, 0.1066, 0.6996], ["Ba", 0.0033, 0.8711, 0.7748], ["Si", 0.3001, 0.7417, 0.7525], ["O", 0.325, 0.4191, 0.6623], ["O", 0.5415, 0.6955, 0.9621], ["O", 0.4523, 0.4504, 0.4301], ["Si", 0.4426, 0.0416, 0.6247], ["O", 0.9508, 0.1899, 0.9485], ["O", 0.8061, 0.2722, 0.4325], ["O", 0.4903, 0.4034, 0.5205], ["O", 0.6219, 0.1308, 0.4023], ["O", 0.6505, 0.6262, 0.6997], ["Ba", 0.4472, 0.5133, 0.7132], ["O", 0.269, 0.7139, 0.9394], ["O", 0.9705, 0.3742, 0.5849], ["Si", 0.9526, 0.0038, 0.6822], ["O", 0.4618, 0.2, 0.9569], ["O", 0.0342, 0.7557, 0.9529], ["O", 0.6948, 0.7983, 0.587], ["Ba", 0.5668, 0.1044, 0.4692], ["Ba", 0.5953, 0.0231, 0.9309], ["Ba", 0.588, 0.7498, 0.7673], ["O", 0.7196, 0.3571, 0.751], ["Ba", 0.059, 0.9924, 0.9459], ["Ba", 0.9937, 0.1491, 0.4973], ["O", 0.3438, 0.1579, 0.4794]]}, "definitions": "The barrier for holes is the channel's valence edge less the insulator's, and that for electrons is the insulator's conduction edge less the channel's. By our own rule, the glass's valence edge passes over one filled level for every 20 anions, which in oxides usually puts it 0.2 to 0.7 eV under the highest, and with nitrogen can put it further. Its conduction edge passes over up to as many empty levels that are spread over fewer than ten atoms.", "run_times": ["r²SCAN and HSE06 on the channel's crystal in our DFT code (8 atoms): 46 s on 16 vCPUs (Intel Xeon).", "melt, quench and vibrations of the glass with PET-MAD, 6 runs (101 atoms): 2,441 to 2,555 s each on 4 vCPUs (AMD EPYC).", "r²SCAN relaxation of the glass in our DFT code, 6 runs (101 atoms): 226 to 687 s each on 16 vCPUs (AMD EPYC, Intel Xeon).", "levels of the glass in our DFT code, once with HSE06 and twice with dielectric-dependent PBE0, 6 runs (101 atoms): 217 to 261 s each on 16 vCPUs (AMD EPYC).", "melt and quench of the insulator on the channel with PET-MAD, 10 runs (227 atoms): 557 to 1,457 s each on 16 vCPUs (AMD EPYC, Intel Xeon).", "r²SCAN relaxation of the stack in our DFT code, 10 runs (227 atoms): 306 to 691 s each on 16 vCPUs (Intel Xeon)."]}